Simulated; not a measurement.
{"formula": "CuBr", "space_group": "F-43m", "property": "relaxed structure and ground state", "method": {"name": "r²SCAN", "program": "dft", "in_general": "The crystal is relaxed with density functional theory in a plane-wave PAW code, using r²SCAN, a meta-GGA functional, with spin. DFT starts from a learned potential's guess (PET-MAD or PET-OMat) where that lies near the starting structure, and from the starting structure too where the guess goes far. A few collinear magnetic orders are tried wherever a moment survives, and the relaxation keeps the starting symmetry unless such an order lowers it. All this is at 0 K, for perfectly ordered crystals, without zero-point energy, spin–orbit coupling, a Hubbard U or long-range dispersion forces.", "caveats": ["r²SCAN binds monovalent Cu in halides too weakly against divalent Cu and the metal, by 0.3 to 0.5 eV for each Cu atom in our tests against measurement. So it makes the real CuCl, CuBr and CuI unstable, and halides with less Cu too stable."]}, "notes": ["r²SCAN binds monovalent Cu in halides too weakly against divalent Cu and the metal, by 0.3 to 0.5 eV for each Cu atom in our tests against measurement. So it makes the real CuCl, CuBr and CuI unstable, and halides with less Cu too stable."], "structure": {"cell": {"a": 5.656}, "sites": [["Cu", "4a", 0, 0, 0], ["Br", "4c", 0.25, 0.25, 0.25]], "relaxed_in": "r²SCAN", "starting_structure": "a measured one from the Crystallography Open Database", "before_relaxation": {"space_group": "F-43m", "cell": {"a": 5.695}, "sites": [["Cu", "4a", 0, 0, 0], ["Br", "4c", 0.25, 0.25, 0.25]]}}, "values": {"volume_Å3_per_atom": 22.61, "density_g_per_cm3": 5.27, "formation_energy_eV_per_atom": -0.33, "cohesive_energy_eV_per_atom": 2.94, "band_gap_eV": 0.9, "least_direct_gap_eV": 0.9, "magnetic_order": "none"}, "measured": ["Measured at an unlisted temperature: a = 5.695 Å (Hull and Keen, Physical Review B, 1994; COD 9013929). The relaxed volume is 2.0% smaller."], "notes_on_the_results": {"notes": ["Relaxed CuBr: space group F-43m, 2 atoms in the primitive cell, 22.61 Å³ per atom, 5.27 g/cm³", "Neighbours: Cu has 4 Br at 2.45 Å [CuBr₄ tetrahedron]. Br has 4 Cu at 2.45 Å. The shortest Cu–Cu distance is 4.00 Å.", "Formation energy: −0.330 eV per atom, from fcc Cu (space group Fm-3m) and solid Br₂ (space group Cmce).", "Magnetism: no moments. No lower state came from starting with parallel or opposed spins.", "Band gap (r²SCAN): 0.90 eV, direct, at Γ."]}, "run_times": {"this_calculation": ["r²SCAN single point, 6 runs: from 1 s (2 atoms, 7×7×7 k-mesh, light settings) to 14 s (4 atoms, 256 k-points, spin-polarised, light settings) on 4 vCPUs (Intel Xeon), summing to 24 s.", "r²SCAN relaxation (2 atoms, 432 k-points, 4 steps): 5 s on 4 vCPUs (Intel Xeon).", "r²SCAN single point with band energies, 2 runs (2 atoms, 8×8×8 k-mesh): 4 s (bands at 108 k-points) and 4 s (bands at 2 k-points) on 4 vCPUs (Intel Xeon).", "Together these used 2.5 vCPU-minutes."]}}